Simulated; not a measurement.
{"formula": "CsMnScCl6", "space_group": "P312", "property": "magnetic ground state among collinear orders", "method": {"name": "r²SCAN+U+rVV10 (U = 1.7 eV on Mn)", "program": "dft", "known_error": "On oxides and halides with a U in our tests, it told rightly whether a magnet has a net moment or is an antiferromagnet in 158 of 184, missed measured ordered moments by 0.3 μB on average, and gave an order to 10 of 11 that really have none. Its competing phases and elements may have used any of our builds. Put on one zero, their energies agreed within 0.13 meV per atom in nine of ten, but about one magnetic run in fifty ended in another state."}, "notes": ["The moments are spins alone, and a site's is that within a sphere whose radius is about 0.4 of its atom's shortest bond.", "In our tests on five chlorides and bromides, the gap in r²SCAN with a U was up to 1.5 eV too narrow."], "caution": "Some of these results are doubtful; see the notes after them.", "structure": {"cell": {"a": 6.518, "c": 7.732}, "sites": [["Cs", "1a", 0, 0, 0], ["Mn", "1d", "1/3", "2/3", 0.5], ["Sc", "1f", "2/3", "1/3", 0.5], ["Cl", "6l", 0.3734, 0.0052, 0.3137]], "relaxed_in": "r²SCAN+U+rVV10 (U = 1.7 eV on Mn)", "starting_structure": "a calculated one from the Alexandria database"}, "values": {"magnetic_order": "ferromagnetic", "kind_of_order_is_decided_in_this_method": false, "net_moment_μB_per_formula_unit": 5.0, "magnetisation_T": 0.2, "site_moments_μB": {"Mn": 4.49}, "list_of_orders": [{"order": "spins opposed in 2/3 of the Mn–Mn pairs at 6.52 Å and all at 7.73 Å", "energy_meV_per_magnetic_atom": -0.1}, {"order": "spins opposed in 2/3 of the Mn–Mn pairs at 6.52 Å and none at 7.73 Å", "energy_meV_per_magnetic_atom": -0.1}, {"order": "spins opposed in none of the Mn–Mn pairs at 6.52 Å and all at 7.73 Å", "energy_meV_per_magnetic_atom": 0.0}, {"order": "parallel spins", "energy_meV_per_magnetic_atom": 0}]}, "ground_state": {"method": "r²SCAN+U+rVV10", "program": "dft", "energy_above_hull_meV_per_atom": 32}, "notes_on_the_results": {"notes": ["By their coarse meshes of k-points, the list's energies can be several meV off.", "The lowest orders that were compared lie within 1 meV per magnetic atom of each other, so in this method the crystal would order only below about 10 K, if at all, unless other pairs of spins couple more strongly.", "The magnetic order is undecided, since the lowest states are too close to rank with confidence. One of them has opposed spins and no net moment, and the values are for another.", "No state is clearly lower than this one, of those found from four collinear starts. The list's distances and energies, per Mn, are from rougher runs with fewer k-points, on the structure relaxed from parallel spins. With the full k-points, and relaxed only where that promised a gain, the best other state lies 0.1 meV per Mn lower. That is so slight that parallel spins are shown by convention. The gap depends on the order: in r²SCAN+U+rVV10 and on the same k-points, another state, with opposed spins and no net moment, has a gap that is 0.06 eV wider."]}}